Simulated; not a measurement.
{"step": "AlCl3* → AlCl2* + Cl*", "covered_by": "hfac*, 4 in the cell, or 2.2 a nm²", "abbreviations": {"hfac": "hexafluoroacetylacetonate, C5HO2F6"}, "face": "θ-CuAl₂(001)", "about": "Part of a network of reactions for the thermal atomic layer deposition of CuAl2 on itself. The slab was cut from the crystal at rev-vdW-DF2's lattice (a = 6.044, c = 4.870 Å), and is 7.1 Å thick, with its lowest 55% of atoms held and Al outermost. In rev-vdW-DF2 it had the lowest surface energy of 29 endings of 9 low-index faces that aren't polar, each in its smallest cell, at chemical potentials midway between those of the film's equilibria with its two neighbouring solids. In rev-vdW-DF2's tests of this slab with Cl, CO and an adatom, a finer k-mesh than the energies' moved an energy of adsorption by up to 0.07 eV (5.8%), a wider cell (where the site was the same) by 0.02 eV (1.8%), and more held layers by 0.10 eV (8.0%), where the percentages are of those energies' mean size. The film is taken to be this form of the crystal, though it may grow in another, or be amorphous.", "method": "Plane-wave PAW DFT in our DFT code. rev-vdW-DF2 made the structures and vibrations, from starts that learned potentials proposed, and r²SCAN+rVV10, optB88-vdW and RPBE are single points on those structures. optB88-vdW is close kin to rev-vdW-DF2, so their agreement shows little. RPBE has no dispersion, so it binds large fragments too weakly, to the slab and to each other. A star marks what is adsorbed. Energies are electronic, with no zero-point energy unless they say so. PET-MAD ran with D3 dispersion. The slab is Al80Cu30, with its lowest 60 atoms held, in a cell of 1.83 nm² by 25 Å, with a dipole correction. Its k-mesh is 2×2 shifted for structures and 3×3 for energies, which are extrapolated from a Gaussian smearing of 0.2 eV. Each energy had a search for lower electronic states. rev-vdW-DF2's also tested for a magnet, and the other methods have spin only where it found one. In a bond or a structure the slab's atoms are marked (s) and the layer's (l), and z is from the slab's highest atom under the layer alone. Atoms count as bonded within 1.22 times the sum of their covalent radii plus 0.1 Å, and hollows of different stacking aren't told apart. Wavenumbers are with the slab held still, so by the reduced mass the stretch of a bond to one of its atoms is too low, by up to about half where that atom is much the lighter. The layer is held still too, so the stretch of a heavy atom's bond to one of its light atoms can be several times too low. The layer's copies are spectators, and whatever the equation names is added to them. Every structure has that same count, which stay whole on the slab but are arranged anew, and its energy is taken against the layer alone, as its own search arranged it, which needn't be the lowest way. What is added can squeeze the spectators into the rest of a small cell, which can cost more than on a wide face at this coverage. Only a metal atom that is added, bare or in a complex, may bond to spectators, and not if one of its ligands is their like. Any other bond to one counts as another species, and so as another step. Whether such a layer would form, or last at a process's temperature, isn't tested here. Each reactant and product is at its lowest found, in a cell of its own with the whole layer. But AlCl3* was sought by landing the free molecule, so a lower form may lie behind a barrier. A path may pass through such a form, and the values still count from the given one.", "the_layer_alone_in_rev-vdW-DF2": {"copies_by_their_bonds": {"C to 1 Al; O to 1 Al; O to 2 Al": 2, "C to 1 Al; O to 2 Al (×2)": 2}}, "search": "The learned potential PET-MAD began 18 scans and 40 guesses with the bonds half made, tried tops in 80 further arrangements of the spectators, and refined the lowest. DFT tried 2 of its lowest paths, and a lower one may exist. Moves between sites, of the spectators too, are taken to be faster than the step.", "known_errors": ["Against 15 barriers of small molecules on Ru, Rh, Ir and NiAl, derived from measurements (three are those of functionals that match molecular beams, one of them RPBE), the mean absolute error was 0.41 eV (46% of the mean size) in rev-vdW-DF2, 0.50 (55%) in r²SCAN+rVV10, 0.35 (39%) in optB88-vdW and 0.16 (18%) in RPBE. On average rev-vdW-DF2 put the 7 from the gas 0.56 eV (77%) too low, the 5 splittings on the surface 0.29 eV (31%) too low and the 3 recombinations 0.28 eV (22%) too high. In rev-vdW-DF2, 29 differences between them of over 0.2 eV (0.87 on average) were 58% off, and 86% had the right sign. So rev-vdW-DF2 missed our pass mark (0.2 eV and 25%, with differences under 50% off and 85% right in sign). RPBE met it. Trends between faces are barely tested. No measured case had a halogen, a precursor or a large ligand, or was on Mo or a silicide.", "In all 26 whole reactions that were checked against tabulated enthalpies (of metal halides, carbonyls and RuO₄), all four methods put the way from the gaseous precursor to the film too far uphill, by a mean 1.6 to 1.9 eV a molecule (47% to 57% of the mean size). Their spread doesn't show this error, and how it's shared among the steps is unknown.", "That check is of clean faces. Among spectators only two values were checked, water's binding among O on Ru and CO's barrier to burning among O on Rh (with 0.44 of a layer, against the measured 0.5), and the mean absolute error was 0.18 eV (20% of the mean size) in rev-vdW-DF2, 0.33 (37%) in r²SCAN+rVV10, 0.18 (21%) in optB88-vdW and 0.27 (30%) in RPBE. These are too few for a pass.", "A lower arrangement may exist. A fragment that is no step's reactant has seldom had such a start.", "Of 161 random states and tops on covered faces, a search twice as long from another seed found one lower by over 0.1 eV for 29 (18%), by 1.12 eV at most, and only a higher one for 25. It found one for 1 of the 2 that had none.", "In 14 random cases with no spin in the narrower cells, VASP's r²SCAN+rVV10 gave the saddles' heights over their two ends within 0.008 eV of this program's on average (1.0% of their mean size), and 0.04 eV at worst."], "outcome": "The top is a saddle that was converged on DFT's forces, with a negative curvature along its mode. DFT relaxations from its two sides gave the structures before and after it. Those could stop at 0.05 eV/Å, so either may be a shelf and no true minimum.", "top_above_the_reactants_eV": {"covered": {"rev-vdW-DF2": 0.36, "r²SCAN+rVV10": 0.55, "optB88-vdW": 0.29, "RPBE": 0.53, "range": "0.26 eV, 60% of their mean size (0.26 eV without RPBE)"}, "clean": {"rev-vdW-DF2": 0.28, "r²SCAN+rVV10": 0.33, "optB88-vdW": 0.28, "RPBE": 0.26}}, "top_above_the_free_molecule_eV": {"covered": {"rev-vdW-DF2": -0.82, "r²SCAN+rVV10": -0.91, "optB88-vdW": -1.09, "RPBE": 0.89, "range": "1.98 eV, 213% of their mean size (0.27 eV without RPBE)", "signs": "differ, but only by RPBE's"}, "clean": {"rev-vdW-DF2": -1.55, "r²SCAN+rVV10": -1.47, "optB88-vdW": -1.64, "RPBE": -0.87}}, "rise_of_the_top_from_the_clean_face_eV": {"rev-vdW-DF2": 0.73, "r²SCAN+rVV10": 0.56, "optB88-vdW": 0.55, "RPBE": 1.76, "range": "1.21 eV, 134% of their mean size (0.18 eV without RPBE)", "signs": "agree"}, "entrance": "PET-MAD pressed the molecule through the layer onto the slab and lifted it off in several ways, and DFT relaxed only the highest point of the lowest one or two, with the height of its centre held and springs that keep its bonds from stretching far, which can raise it. A point whose layer then moved by over 0.8 Å is passed over, so the easiest way in may be lower. It lay 2.7 Å from the slab, and at -0.58 eV against the free molecule in rev-vdW-DF2. So no clear barrier over the gas was seen, but the potential may hide one further in. The layer moved by up to 0.8 Å in that relaxation, so a point further in may lie higher.", "rates": {"about": "By transition-state theory, at kT/h over the highest in free energy of the top and the two sides, with no tunnelling, diffusion or count of equivalent paths. Where two fragments meet, a constant is per site, and is to be multiplied by both coverages. The adsorbate's atoms vibrate harmonically on a rigid slab, with imaginary modes and those under 50 cm⁻¹ raised to that, which understates the entropy of what is loosely bound. They leave out the layer's own vibrations and the entropy of its arrangements. The products apart have no energy here, so no rise to them is counted.", "°C": [200, 300, 400], "forward": {"rev-vdW-DF2_zero_point_change_to_the_top_eV": -0.02, "rev-vdW-DF2_prefactor_over_the_top_at_300_°C_per_s": "5.6e+12", "log10_rate_constant_per_s": {"rev-vdW-DF2": [9.1, 9.8, 10.2], "r²SCAN+rVV10": [7.1, 8.1, 8.8], "optB88-vdW": [9.8, 10.3, 10.7], "RPBE": [7.3, 8.2, 8.9], "range": [2.7, 2.2, 1.9], "range_without_RPBE": [2.7, 2.2, 1.9]}}, "from_the_gas": {"about": "Of an ideal gas that is trapped at every collision, and then either leaves or takes this step, on 15 sites a nm². It assumes a free way to where the path begins, which may be a ready hole in the layer, so the real chance may be orders of magnitude lower.", "collisions_per_site_and_s_at_10_Pa": [7000.0, 6400.0, 5900.0], "log10_chance_per_collision_if_the_way_in_is_free": {"rev-vdW-DF2": [0.0, 0.0, 0.0], "r²SCAN+rVV10": [0.0, 0.0, 0.0], "optB88-vdW": [0.0, 0.0, 0.0], "RPBE": [-14.7, -12.9, -11.5], "range": [14.7, 12.9, 11.5], "range_without_RPBE": [0.0, 0.0, 0.0]}}}, "in_rev-vdW-DF2": {"apart": {"AlCl3*": "Al to 1 Al; Cl to 1 Al (×2)"}, "along_the_path": {"before": {"eV_against_the_top_on_the_structures_mesh": -0.25, "parting_Al1–Cl3_Å": 2.33, "bonded": "Al to 1 Al; Cl to 1 Al (×2)"}, "top": {"eV_against_the_top_on_the_structures_mesh": 0.0, "parting_Al1–Cl3_Å": 3.01, "bonded": "Al to 2 Al; Cl to 1 Al (×2)"}, "after": {"eV_against_the_top_on_the_structures_mesh": -0.04, "parting_Al1–Cl3_Å": 3.59, "bonded": "Al to 2 Al; Cl to 1 Al (×2)"}}, "at_the_top": {"bonds_to_the_slab_Å": {"Al1–Al(s)": [2.59, 2.87], "Cl3–Al(s)": [2.19], "Cl4–Al(s)": [2.44]}, "own_bonds_Å": {"Al1–Cl2": 2.11, "Al1–Cl4": 2.25}, "bader_charge_e": "not given, as its basins were doubtful", "work_function_eV": {"the_layer_alone": 5.09, "with_it": 5.29}, "wavenumbers_cm-1": "75i 71 88 99 104 110 151 158 201 298 375 517", "to_the_nearest_spectators_Å": ["Cl3–F(l) 2.98", "Cl2–F(l) 3.03", "Cl2–F(l) 3.07"], "structure_Å": "Al1 0.00 0.00 1.86; Cl2 0.21 0.85 3.77; Cl3 1.61 -2.46 2.48; Cl4 -1.55 -1.61 2.05; Al(s) -1.71 1.06 -0.19; Al(s) 1.50 0.05 -0.25; Al(s) 1.13 -3.64 0.70; Al(s) -1.23 -2.17 -0.30; F(l) 3.96 -1.04 3.65; F(l) 3.10 1.40 3.06; F(l) -2.01 2.76 2.86"}}, "notes": ["Some of the clean face's values are from a cell of another width.", "In RPBE the reactant lies above the free molecule at this structure, so barriers and rates from that state mean little there."], "notes_on_the_results": {"doubts": ["The top, with the layer, moves an atom of the slab by about 1.5 Å, so it doesn't simply lie on the face as that was cut.", "The top is taken against the reactant's rearranged layer too."]}, "run_times": ["a search for a fragment's layers with the learned potential PET-MAD (208 atoms): 3,384 s on 16 vCPUs (AMD EPYC).", "anneals by molecular dynamics, and relaxations with a learned potential, and not DFT (166 atoms): 98 s on one shared H100.", "relaxations with a learned potential, and not DFT (166 atoms): 2 s on one shared H100.", "rev-vdW-DF2 relaxation of a slab in our DFT code, 5 runs (166 atoms): 114 to 287 s each on 16 vCPUs (AMD EPYC).", "rev-vdW-DF2 single point on a slab in our DFT code, with a search for lower electronic states, 5 runs (166 to 170 atoms): 61 to 325 s each on 16 vCPUs (AMD EPYC).", "a search for a fragment's poses with the learned potential PET-MAD (114 atoms): 880 s on 16 vCPUs (Intel Xeon).", "a search for a step's saddles with the learned potential PET-MAD, 2 runs (114 to 170 atoms): 803 to 3,896 s each on 16 vCPUs (Intel Xeon).", "a search for a fragment's poses among spectators with the learned potential PET-MAD (170 atoms): 5,801 s on 16 vCPUs (Intel Xeon).", "rev-vdW-DF2 search for a saddle and its ends in our DFT code, with the learned potential PET-MAD choosing the steps (170 atoms): 885 s on 16 vCPUs (AMD EPYC).", "r²SCAN+rVV10 single point on a slab in our DFT code, with a search for lower electronic states, 3 runs (166 to 170 atoms): 288 to 1,080 s each on 16 vCPUs (AMD EPYC, Intel Xeon).", "optB88-vdW single point on a slab in our DFT code, with a search for lower electronic states, 3 runs (166 to 170 atoms): 88 to 165 s each on 16 vCPUs (AMD EPYC, Intel Xeon).", "RPBE single point on a slab in our DFT code, with a search for lower electronic states, 3 runs (166 to 170 atoms): 89 to 309 s each on 16 vCPUs (AMD EPYC, Intel Xeon).", "rev-vdW-DF2 force constants of an adsorbate by finite differences in our DFT code (170 atoms): 607 s on 16 vCPUs (AMD EPYC)."]}